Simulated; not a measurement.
{"formula": "CeIBr", "space_group": "P6_3/mmc", "property": "band gap", "method": {"name": "HSE06, without phonons or spin–orbit coupling", "program": "dft", "known_error": "In our tests HSE06 left no gap in two magnets that are measured to have one of about 1 eV or more."}, "notes": ["The calculation keeps the crystal's symmetry, so it could miss a gap that needs orbitals or charges to order, or atoms to pair.", "The remaining notes are on the crystal's structure and ground state.", "r²SCAN leaves the 4f electron of trivalent Ce at the Fermi level, which can make an insulator a metal. A partly filled 4f shell has several states in r²SCAN, and a calculation can end in one that is up to 0.1 eV per atom above the lowest.", "Without a U, r²SCAN+rVV10 can turn an insulating oxide or halide with moments into a metal.", "r²SCAN+rVV10 can give a metal moments that are too large, or that the real one lacks, and can choose the wrong order."], "caution": "The crystal's structure or ground state is in some doubt; see the notes after the results.", "structure": {"cell": {"a": 4.135, "c": 29.242}, "sites": [["Ce", "2a", 0, 0, 0], ["Ce", "2c", "1/3", "2/3", 0.25], ["I", "4f", "1/3", "2/3", 0.0738], ["Br", "4e", 0, 0, 0.1858]], "relaxed_in": "r²SCAN+rVV10", "starting_structure": "a calculated one, made by putting other elements into a structure from the Materials Project or the Crystallography Open Database and relaxing it with the learned potential PET-OMat"}, "values": {"band_gap_eV": 0.0}, "ground_state": {"method": "r²SCAN+rVV10", "program": "dft", "energy_above_hull_meV_per_atom": 39, "band_gap_eV": 0.0, "magnetic_order": "ferrimagnetic", "kind_of_order_is_decided_in_this_method": false}, "notes_on_the_results": {"notes": ["It isn't counted as a half-metal in HSE06: the spin of the positive moments has a gap of 0.26 eV, but the Fermi level lies at or beyond its upper edge.", "The remaining notes are on the crystal's structure and ground state.", "The magnetic order is undecided, since the states that were compared may fill their orbitals differently.", "A distortion to a lower symmetry strains the crystal by up to 0.4% and shifts atoms by up to 0.01 Å, which is averaged out in the structure that is given.", "The ground state leaves out spin–orbit coupling, which would change its few states at the Fermi level."]}, "run_times": {"this_property": ["HSE06 single point with band energies (12 atoms, 49 k-points, bands at 15 k-points, spin-polarised): 30 min on 32 vCPUs (Intel Xeon).", "PBEsol+U single point, 2 runs (12 atoms, 12 k-points, spin-polarised): 59 s to 2.5 min each on 4 vCPUs (Intel Xeon).", "PBEsol+U search for the lowest filling of the orbitals (12 atoms, 12 k-points, spin-polarised, light settings): 8.1 min on 4 vCPUs (Intel Xeon).", "HSE06 single point with band energies, with its SCF unconverged, 2 runs (12 atoms, 49 k-points, bands at 15 k-points, spin-polarised): 2.4 to 3.9 min each on 32 vCPUs (Intel Xeon).", "Together these used 20 vCPU-hours."]}}